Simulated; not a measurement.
{"film": "amorphous In–Zn oxide (In:Zn = 1:5)", "defect": "a proton", "series": "Protons in whole cells of amorphous In–Ga–Zn oxides, from film to film", "method": "Plane-wave PAW DFT in our DFT code, at the one k-point (¼, ¼, ¼) and at the film's own fixed lattice. r²SCAN found the structures, with the middle of a smooth cutoff at 330 eV in the searches and then at 540 eV. HSE06, DD-PBE0 and HISS are single points at those structures, at 510 eV. DD-PBE0 has 1/ε∞ = 0.253 of exact exchange, by the film's calculated ε∞, and HISS is a double range-separated hybrid. An even number of electrons was relaxed without spin, and then tested for a lower magnetic state in r²SCAN, but not in the hybrids. \"HSE06, relaxed\" has each structure converged again in HSE06. The search alone was at the k-point (½, ½, ½). A site is named by the metals about its O in the perfect film. The proton was relaxed from three starts on every O, and from more on the lower ones, with no anneal of the film. The hydride was relaxed in holes throughout the cell, and again about the lowest. A minimum or a hop wasn't kept if its atoms that move over 0.5 Å are 20 or more, and form a chain across the cell, and so join their own images. A glass can relax for good when it's disturbed. So at low or limiting minima the defect was undone and the film relaxed, and any gain of over 0.05 eV was added back there, and at each minimum that is nearer to that film than to the first. That test can miss a gain, so a low site may still owe some of its depth to one. It can also find a gain that a form hadn't taken, which puts that form too high. At −1, H was also searched throughout the cell as a hydroxyl beside two electrons that metals trap, mostly by drawing two metals together as the O between them made way. That search was at (¼, ¼, ¼), and passed over any form whose undoing left the glass itself lower. Each such form has its own correction for images. It had no hops, so how fast it arises is unknown. Hops between those minima were then tried in rounds, the likeliest to carry the flow first, by nudged elastic bands or from guessed saddles, and each saddle was converged and relaxed down both sides. It gets the lesser of their gains, and lies no lower than either. A converged elastic band also joins its own ends, at its top, and a low one that failed to was run longer, with twice the images. A band can step over a narrow saddle or a gain, or pass through a minimum or a hop that spans the cell, and so may join its ends too low. The search paired only minima whose O lie within 3.5 Å in the perfect film, and tried at most two hops between two O. But the film can shift two O together, so a last stage also allowed pairs whose O lie further apart, and any hop that was guessed to be low. It tried those that were likely to lower the way across, in up to six rounds. The long-range barrier is the top of the lowest way that was found from a site to its own periodic image, over the cell's lowest site, without the zero-point energy. The diffusivity D is that of one defect in equilibrium on the whole periodic network, as the mean of three axes. The search aims at the lowest way in any direction, so D is often that of one channel, which repeats from cell to cell. Rates are from harmonic transition-state theory with quantum modes and no thermal expansion, times Skodje and Truhlar's tunnelling factor for a parabolic barrier. A prefactor is one saddle's rate divided by exp(−barrier/kT), so it includes the zero-point energy, which the barrier leaves out. Every method's rate has r²SCAN's prefactor, in which any other mode within 15 cm⁻¹ of zero counts as 15. The modes are the whole cell's, at the search's settings. A site's share of the time includes its vibrations' free energy, and a rate from the lowest site counts only for that site's share. Only the sites and saddles that matter most were converged at 540 eV, and have their own hybrids and modes. The rest keep the search's energies, moved as those moved on average, though a hybrid can reorder them by a few tenths of an eV. A linear fit of ours, of the hybrids' energies to interatomic distances, then picked any further minima of charge +1 that a hybrid might put under the lowest, and up to three of those were converged too. One was passed over if it lay in another relaxed film, or if its own or a neighbour's undoing showed a gain in r²SCAN, or by that fit one of over half its depth in a hybrid. No value is the fit's. It also picked saddles to converge, where their assumed heights made a hybrid's way across seem too low or too high. A step's free energy is never taken as lower than that of either end. Where unconverged minima more than halved D in that way, the weightiest were converged too. A missed hop would make D too low, and a missed deeper site too high. A real film also has rarer and deeper sites than one cell, and other defects that trap, so fewer defects should move more slowly there. A formation energy has the Fermi level at the same method's conduction edge, with the atoms at rest, counts O from ½O₂ and H from ½H₂, and has Kumagai and Oba's correction for a charge's images, as the mean over the cell's converged structures at that charge. The level is the Fermi level at which the lowest forms that were found at the two charges tie, wherever they lie in the cell. It's counted from that edge, so one in the gap is negative. D at the edge is for the Fermi level at the conduction edge, if the proton freely becomes the cell's lowest hydride or, where that was searched, its lowest hydroxyl beside two trapped electrons, which are assumed not to move. It counts H's own three modes in each. A hydride can in fact hop, which may raise it by several decades where the (+1/−1) level is in the gap, while a lower form at −1 would lower it. In, Ga and Zn count as bonded to O within 2.65, 2.35 and 2.5 Å, and to H within 2.45, 2.2 and 2.25. A bond to O is broken or made if it passes that by 0.15 Å on both sides.", "film's_making": "The film is modelled by 6 cubic, periodic and stoichiometric cells of 150 atoms, with no surface and no hydrogen of their own. A learned potential cooled each from a melt, at 30 K/ps from 1,900 to 700 K, at no pressure. Most compositions were cooled more slowly, but those like this one then tend to crystallise. 2 more of this film's cells were dropped for beginning to crystallise. r²SCAN relaxed the cells to zero pressure, though a cube keeps a shear stress of about 1 GPa, and aged them: it put a vacancy (neutral, and +2) or a proton at each O, or a hydride beside each metal atom, relaxed, undid that and relaxed again, and kept any form that was over 0.04 eV lower with no O–O or metal–metal bond. A wider search can still find lower ones. A sputtered or ALD film isn't made so, and its structure may differ.", "known_errors": "In six cells of different compositions, r²SCAN's search went on with more starts at every O and about 70% more hops, but within its limits on which minima it pairs. That moved the barrier by at most 0.04 eV (3%), and D at 300 °C by at most 0.4 of a decade. An anneal by a learned potential, of 32 ps at up to 900 K, then led to a deeper site in two, by 0.12 and 0.18 eV (9 and 15% of the barrier, and about a decade in D), or in all six, by up to 0.5, if changes that span the cell count. In 14 cells the lowest site and the two weightiest saddles were converged again in a cell eight times as large, in r²SCAN at the lower cutoff and with no new search. The heights of 27 saddles moved by 0.12 eV (root mean square; 9% of the mean barrier), and by up to 0.3, while 1 didn't converge. None of those cells was of lowered density. Some of a site's depth in a hybrid may be a gain of the film's that r²SCAN lacks. The remaining tests were of single hops in such films. At the full cutoff and with opposite finite differences, 12 hops' r²SCAN prefactors moved by 0.08 of a decade (root mean square; 20%), but the harmonic approximation itself wasn't tested. At the same structures, 31 r²SCAN barriers differed in VASP by 0.05 eV (root mean square; 6%). Against the RPA at the same structures, 36 barriers of defects with H were on average 12% lower in r²SCAN, and 7 to 8% in HSE06 and DD-PBE0, while HISS's scattered by 12%. For 24 of bare vacancies, the root mean square difference was 5% in HSE06 and DD-PBE0, 10% in r²SCAN and 14% in HISS.", "lab_check": "For H⁺ in crystalline In₂O₃, HSE06's diffusivity at 450 °C was 6 times the measured one, within our bar of 30 times, but its activation energy was 44% (0.21 eV) too high, which misses our bar of 25%. In amorphous InGaZnO₄, HSE06's diffusivity (a geometric mean of eight cells) was off from four measured ones by a factor of 12 (from the logarithms' root mean square), within the bar of 30, being about 12 times too low at 100 °C and 19 times too high at 400. Its activation energy was 54% (0.44 eV) over the slope through those four, which misses the bar of 25%, and the other methods' were 46 to 68% over. The search was widened after the first comparison, in which HSE06 had a factor of 14 and 61%. The four are from one study, by way of a later paper's figure, of films rich in H whose ratio we took to be 1:1:1, and don't lie on one line: deuterium's slope up to 200 °C is 0.89 eV, and H's from 300 °C is 1.29. In crystalline ZnO, where we set no bar as measured slopes disagree, HSE06's diffusivity at 300 °C was about 85 times two measured ones, which traps may lower. Models of films' anneals and transistors' drift that were built on like calculations have missed their tests against measurements.", "cell": {"name": "cell 4", "atoms": "In12 Zn60 O78", "side_Å": 12.29, "film's_density_g/cm³": 5.92, "defects_per_cm³": "5e+20"}, "search": "360 relaxations and 389 tried hops (29 of them in the last stage) gave 360 minima and 288 saddles that were kept. Of those, 7 sites and 15 tops were converged at 540 eV and kept, which in r²SCAN at 300 °C have 93% of the defect's time and 87% of the resistance. The main ones are given.", "lowest_sites": [{"site": "O 98 (Zn4)", "hydrogen": [{"nearest_O_Å": 0.984, "next_O_Å": 1.72, "between_those_O_Å": 2.7, "nearest_O's_metals": "Zn at 1.94 Å (4 O), Zn at 2.06 Å (4 O)", "Bader_charge_e": 0.58}], "film's_change": {"furthest_move": "Zn by 0.59 Å", "move_over_0.5_Å": "1 Zn and 2 O", "bonds_broken": "2 Zn–O"}, "over_the_lowest_eV": {"r²SCAN": 0.0, "HSE06": 0.0, "DD-PBE0": 0.0, "HISS": 0.03, "HSE06, relaxed": 0.0}, "share_of_the_defect's_time_in_r²SCAN": {"100 °C": "21%", "400 °C": "15%"}}, {"site": "O 98 (Zn4)", "hydrogen": [{"nearest_O_Å": 0.968, "next_O_Å": 2.28, "between_those_O_Å": 3.14, "nearest_O's_metals": "Zn at 1.96 Å (4 O), Zn at 2.07 Å (4 O), Zn at 2.33 Å (5 O)", "Bader_charge_e": 0.56}], "film's_change": {"furthest_move": "O by 0.66 Å", "move_over_0.5_Å": "2 O and 1 Zn", "bonds_broken": "2 Zn–O"}, "over_the_lowest_eV": {"r²SCAN": 0.01, "HSE06": 0.01, "DD-PBE0": 0.01, "HISS": 0.04, "HSE06, relaxed": 0.01}, "share_of_the_defect's_time_in_r²SCAN": {"100 °C": "18%", "400 °C": "16%"}}, {"site": "O 98 (Zn4)", "hydrogen": [{"nearest_O_Å": 0.985, "next_O_Å": 1.72, "between_those_O_Å": 2.71, "nearest_O's_metals": "Zn at 1.94 Å (4 O), Zn at 2.07 Å (4 O)", "Bader_charge_e": 0.58}], "film's_change": {"furthest_move": "O by 0.47 Å", "bonds_broken": "1 Zn–O"}, "over_the_lowest_eV": {"r²SCAN": 0.03, "HSE06": 0.05, "DD-PBE0": 0.05, "HISS": 0.15, "HSE06, relaxed": 0.0}, "share_of_the_defect's_time_in_r²SCAN": {"100 °C": "48%", "400 °C": "44%"}, "notes": ["Converging it again in HSE06 moved an atom by 0.6 Å, to the same structure as another site, so the two count once in relaxed HSE06."]}, {"site": "O 96 (Zn4)", "hydrogen": [{"nearest_O_Å": 0.988, "next_O_Å": 1.81, "between_those_O_Å": 2.73, "nearest_O's_metals": "Zn at 1.96 Å (4 O), Zn at 2.03 Å (5 O), Zn at 2.06 Å (5 O)", "Bader_charge_e": 0.61}], "film's_change": {"furthest_move": "Zn by 0.61 Å", "move_over_0.5_Å": "1 Zn and 1 O", "bonds_broken": "3 Zn–O"}, "over_the_lowest_eV": {"r²SCAN": 0.05, "HSE06": 0.01, "DD-PBE0": 0.01, "HISS": 0.0, "HSE06, relaxed": 0.01}, "share_of_the_defect's_time_in_r²SCAN": {"100 °C": "0%", "400 °C": "1%"}}], "lowest_way_across_in_r²SCAN": {"steps": 24, "sites": "O 114 (In2Zn2), O 80 (InZn3), O 104 (Zn4), O 96 (Zn4), O 77 (InZn3), O 136 (Zn4), O 137 (Zn4), O 135 (Zn3), O 142 (Zn4), O 144 (InZn3), O 98 (Zn4), O 114 (In2Zn2)"}, "limiting_steps": [{"step": "the proton turns on its O", "top": "a saddle", "sites": ["Zn4"], "H_moves_Å": 2.26, "film's_change": {"furthest_move": "Zn by 0.47 Å", "bonds_made": "3 Zn–O"}, "hydrogen": [{"nearest_O_Å": 0.964, "next_O_Å": 2.54, "between_those_O_Å": 3.47, "nearest_O's_metals": "Zn at 1.92 Å (4 O), Zn at 1.95 Å (5 O)", "Bader_charge_e": 0.5}], "atoms_within_3.5_Å_of_the_moving_H_xyz": "H 0.00 0.00 0.00; O -0.46 0.78 0.34; Zn 1.86 -0.49 -0.77; Zn -1.35 -1.75 -0.46; Zn -0.78 0.33 2.17; Zn 0.62 2.40 0.11; O 0.57 -2.15 -1.22; O 2.11 -0.99 1.16; O -1.94 -1.31 1.46; O 2.34 1.45 -0.15; O 1.28 0.22 -2.64; O -2.19 -0.59 -1.95; Zn 2.88 0.79 1.58", "imaginary_wavenumber_cm⁻¹": 226, "over_the_lowest_site_eV": {"r²SCAN": 1.04, "HSE06": 1.05, "DD-PBE0": 1.06, "HISS": 1.1, "HSE06, relaxed": 1.05}, "prefactor_from_r²SCAN's_lowest_site_THz": {"100 °C": 4.8, "200 °C": 4.8, "300 °C": 4.8, "400 °C": 4.9}, "share_of_the_network's_resistance_in_r²SCAN": {"100 °C": "71%", "400 °C": "23%"}}, {"step": "the proton moves to another O", "top": "a saddle", "sites": ["In2Zn2", "InZn3"], "H_moves_Å": 1.65, "film's_change": {"furthest_move": "O by 1.17 Å", "move_over_0.5_Å": "2 O", "bonds_broken": "1 Zn–O", "bonds_made": "1 In–O and 1 Zn–O"}, "hydrogen": [{"nearest_O_Å": 1.213, "next_O_Å": 1.28, "between_those_O_Å": 2.39, "nearest_O's_metals": "Zn at 2.02 Å (4 O), Zn at 2.09 Å (4 O), In at 2.13 Å (5 O)", "Bader_charge_e": 0.6}], "atoms_within_3.5_Å_of_the_moving_H_xyz": "H 0.00 0.00 0.00; O -0.59 -0.21 1.04; O 0.77 -0.46 -0.91; Zn -0.10 -1.97 0.20; Zn 2.36 -0.66 0.21; Zn 1.12 1.94 1.57; O 2.07 0.10 1.99; Zn 0.43 -0.31 2.86; O 1.49 2.51 -0.21; In -2.33 0.85 1.68; O -0.19 1.42 -2.77; O 1.73 -2.53 0.59; In 0.84 -0.42 -3.00; O -1.27 -2.70 -1.13; O -0.72 2.51 2.15; Zn -1.95 2.09 -1.89; O -2.65 2.18 0.11", "imaginary_wavenumber_cm⁻¹": 1231, "over_the_lowest_site_eV": {"r²SCAN": 1.1, "HSE06": 1.12, "DD-PBE0": 1.13, "HISS": 1.22, "HSE06, relaxed": 1.12}, "prefactor_from_r²SCAN's_lowest_site_THz": {"100 °C": 240.0, "200 °C": 75.0, "300 °C": 39.0, "400 °C": 26.0}, "share_of_the_network's_resistance_in_r²SCAN": {"100 °C": "10%", "400 °C": "10%"}}, {"step": "the proton moves to another O", "top": "a saddle", "sites": ["Zn4", "InZn3"], "H_moves_Å": 2.47, "film's_change": {"furthest_move": "O by 0.72 Å", "move_over_0.5_Å": "4 O and 1 Zn", "bonds_broken": "3 Zn–O", "bonds_made": "3 Zn–O"}, "hydrogen": [{"nearest_O_Å": 1.208, "next_O_Å": 1.24, "between_those_O_Å": 2.45, "nearest_O's_metals": "Zn at 1.87 Å (3 O), Zn at 2.05 Å (5 O), Zn at 2.17 Å (5 O)", "Bader_charge_e": 0.6}], "atoms_within_3.5_Å_of_the_moving_H_xyz": "H 0.00 0.00 0.00; O 0.80 0.81 -0.41; O -0.71 -0.94 0.39; Zn 1.00 1.08 1.43; Zn -0.11 -1.45 -1.51; Zn -2.56 -0.26 0.93; Zn 2.44 0.03 -1.37; O 1.08 -0.32 2.74; O -0.98 -0.19 -2.86; In -0.33 -2.01 2.27; O -3.00 1.15 -0.36; Zn 1.66 2.77 -0.75; O 1.76 -1.85 -2.12; Zn -1.95 2.73 0.07; O 3.34 -0.57 0.33; Zn -2.48 0.79 -2.22", "imaginary_wavenumber_cm⁻¹": 946, "over_the_lowest_site_eV": {"r²SCAN": 1.05, "HSE06": 1.08, "DD-PBE0": 1.09, "HISS": 1.18, "HSE06, relaxed": 1.08}, "prefactor_from_r²SCAN's_lowest_site_THz": {"100 °C": 110.0, "200 °C": 41.0, "300 °C": 23.0, "400 °C": 16.0}, "share_of_the_network's_resistance_in_r²SCAN": {"100 °C": "5%", "400 °C": "10%"}, "sets_the_barrier_in": ["HSE06", "DD-PBE0", "HISS", "HSE06, relaxed"]}, {"step": "the proton moves to another O", "top": "a saddle", "sites": ["Zn4", "In2Zn2"], "H_moves_Å": 2.62, "film's_change": {"furthest_move": "Zn by 0.84 Å", "move_over_0.5_Å": "1 Zn and 2 O", "bonds_broken": "1 In–O and 1 Zn–O", "bonds_made": "1 Zn–O"}, "hydrogen": [{"nearest_O_Å": 1.081, "next_O_Å": 1.36, "between_those_O_Å": 2.37, "nearest_O's_metals": "Zn at 1.99 Å (3 O), In at 2.09 Å (5 O), Zn at 2.10 Å (4 O)", "Bader_charge_e": 0.6}], "atoms_within_3.5_Å_of_the_moving_H_xyz": "H 0.00 0.00 0.00; O -0.34 0.88 -0.53; O 0.62 -0.62 1.04; Zn 1.13 1.29 0.92; Zn -2.05 0.76 0.47; In -0.90 -1.87 -1.41; Zn 2.06 -1.65 0.13; O -2.68 -0.67 -0.55; In -0.45 1.39 -2.55; O 1.14 -2.40 -1.50; Zn 0.84 -1.46 2.79; O -1.23 -3.01 0.38; O -1.98 1.91 1.87; O 2.56 2.17 0.04; O 0.70 1.96 2.64; O -1.11 -0.61 -3.14; O 1.56 0.75 -2.96; O 3.25 -0.64 -1.08", "imaginary_wavenumber_cm⁻¹": 203, "over_the_lowest_site_eV": {"r²SCAN": 1.1, "HSE06": 1.06, "DD-PBE0": 1.07, "HISS": 1.08, "HSE06, relaxed": 1.06}, "prefactor_from_r²SCAN's_lowest_site_THz": {"100 °C": 15.0, "200 °C": 10.0, "300 °C": 8.1, "400 °C": 6.7}, "share_of_the_network's_resistance_in_r²SCAN": {"100 °C": "0%", "400 °C": "0%"}, "sets_the_barrier_in": ["r²SCAN"]}], "long-range_barrier_eV": {"r²SCAN": 1.09, "HSE06": 1.08, "DD-PBE0": 1.09, "HISS": 1.18, "HSE06, relaxed": 1.08}, "its_range_across_methods": {"eV": 0.1, "percent_of_their_mean": 9}, "that_barrier_plus_the_lowest_site's_formation_energy_eV": {"r²SCAN": -0.2, "HSE06": -0.05, "DD-PBE0": 0.26, "HISS": 0.23, "HSE06, relaxed": -0.02}, "level_(+1/−1)_between_the_lowest_forms,_with_H⁻_alone_at_−1,_from_the_conduction_edge_eV": {"r²SCAN": 1.06, "HSE06": 0.9, "DD-PBE0": 0.59, "HISS": 0.6, "HSE06, relaxed": 0.88}, "that_level_with_the_lower_of_H⁻_and_a_hydroxyl_beside_two_trapped_electrons_eV": {"r²SCAN": 0.97, "HSE06": 0.78, "DD-PBE0": 0.48, "HISS": 0.59, "HSE06, relaxed": 0.76}, "methods_agree_on_that_one's_sign": true, "note_on_it": "In r²SCAN it rests on a shallow trap, whose electrons the band may take in a larger cell.", "diffusivity": {"100 °C": {"log10_of_D_in_cm²/s": {"r²SCAN": -16.1, "HSE06": -16.2, "DD-PBE0": -16.3, "HISS": -16.7, "HSE06, relaxed": -15.9}, "range_in_decades": 0.7, "log10_of_D_at_the_edge": "the same", "proton's_over_deuteron's_in_r²SCAN": 2.0}, "200 °C": {"log10_of_D_in_cm²/s": {"r²SCAN": -13.3, "HSE06": -13.4, "DD-PBE0": -13.4, "HISS": -13.7, "HSE06, relaxed": -13.1}, "range_in_decades": 0.6, "log10_of_D_at_the_edge": "the same", "proton's_over_deuteron's_in_r²SCAN": 1.9}, "300 °C": {"log10_of_D_in_cm²/s": {"r²SCAN": -11.5, "HSE06": -11.6, "DD-PBE0": -11.6, "HISS": -11.9, "HSE06, relaxed": -11.3}, "range_in_decades": 0.6, "log10_of_D_at_the_edge": "the same", "proton's_over_deuteron's_in_r²SCAN": 1.7}, "400 °C": {"log10_of_D_in_cm²/s": {"r²SCAN": -10.3, "HSE06": -10.3, "DD-PBE0": -10.4, "HISS": -10.6, "HSE06, relaxed": -10.0}, "range_in_decades": 0.6, "log10_of_D_at_the_edge": "the same", "proton's_over_deuteron's_in_r²SCAN": 1.6}}, "Arrhenius_fit_of_D": {"activation_energy_eV": {"r²SCAN": 0.97, "HSE06": 0.97, "DD-PBE0": 0.98, "HISS": 1.01, "HSE06, relaxed": 0.98}, "log10_of_D0_in_cm²/s": {"r²SCAN": -3.0, "HSE06": -3.0, "DD-PBE0": -3.0, "HISS": -3.0, "HSE06, relaxed": -2.6}}, "notes": ["The defect was undone at 60 minima of charge +1, and the film gained under 0.05 eV at each.", "The last stage ended with some hops still worth trying."], "run_times": ["rough r²SCAN relaxations of a search, in our DFT code, 60 runs (150 atoms): 7 to 17 s each on one H200.", "rough r²SCAN searches for saddles, from guesses or nudged elastic bands, with their descents, in our DFT code, 120 runs (151 atoms): 15 to 136 s each on one H200.", "rough r²SCAN searches for saddles, from guesses or nudged elastic bands, with their descents, in our DFT code, 29 runs (151 atoms): 38 to 1,012 s each on 8 vCPUs (AMD EPYC, Intel Xeon).", "rough r²SCAN relaxations of a search, in our DFT code, 6 runs (150 atoms): 69 to 140 s each on 8 vCPUs (AMD EPYC, Intel Xeon).", "r²SCAN relaxation and single point, in our DFT code, 7 runs (151 atoms): 11 to 16 s each on one H200.", "single points in HSE06, DD-PBE0, HISS, with the search for lower states, in our DFT code, 19 runs (151 atoms): 33 to 60 s each on one H200.", "HSE06 relaxation and single point, in our DFT code, 7 runs (151 atoms): 17 to 23 s each on one H200.", "the whole cell's rough r²SCAN force constants, by finite differences, in our DFT code, 19 runs (151 atoms): 96 to 141 s each on one H200.", "r²SCAN saddle search and single point, in our DFT code, 12 runs (151 atoms): 11 to 15 s each on one H200.", "HSE06 saddle search and single point, in our DFT code, 12 runs (151 atoms): 23 to 31 s each on one H200.", "the molecule H₂ in each method, in our DFT code (2 atoms): 64 s on one H200.", "r²SCAN saddle search and single point, in our DFT code, 3 runs (151 atoms): 168 to 175 s each on 8 vCPUs (AMD EPYC).", "single points in HSE06, DD-PBE0, HISS, with the search for lower states, in our DFT code, 3 runs (151 atoms): 41 to 64 s each on one H100.", "HSE06 saddle search and single point, in our DFT code, 3 runs (151 atoms): 23 to 29 s each on one H100.", "the whole cell's rough r²SCAN force constants, by finite differences, in our DFT code, 3 runs (151 atoms): 119 to 130 s each on one H100."]}